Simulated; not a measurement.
{"formula": "La3NiRh6Pt2", "space_group": "R-3m", "property": "optical response and colour of a metal", "method": {"name": "r²SCAN", "program": "dft", "known_error": "In our tests on 21 metals, its reflectance near 633 nm missed the measured one by 4 percentage points in the median, but by 19 to 28 in copper, TiN and AuAl₂, and in an earlier test by 38 in VN."}, "notes": ["The spectrum is that of independent particles, without local fields or spin–orbit coupling. The free electrons' damping isn't calculated, but taken as 0.1 eV. The transitions between bands are smeared by 0.1 eV, and their lifetimes, which would smooth peaks and dips, are left out.", "A reflectance is a flat surface's at normal incidence, and the colour is that of its mirror reflection in daylight. They and ε are means over polarisations. The film is free-standing and has that mean ε, and the sunlight is AM1.5G. The sphere is far smaller than the wavelength, and a value for a range is a mean over photon energy.", "r²SCAN misplaces the f levels of La, so the transitions from or to them are unreliable.", "The lowest plasmon is taken as the first energy at which ε₁ rises through zero with an ε₂ under 2, or under 5 if that zero is sharp. The strongest peak of energy loss can lie far higher. Over 8 eV ε₁ often grazes zero, so the plasmon can be many eV wide, and another zero could have counted. Its energy hasn't been tested against measurement."], "values": {"unscreened_plasma_energy_of_free_electrons_eV": 3.09, "least_unscreened_plasma_energy_over_polarisations_eV": 2.87, "polarisation_of_plasmon_and_onset": "across c", "lowest_plasmon_eV": 10.3, "interband_onset_eV": null, "reflectance_percent": {"450 nm": 56, "550 nm": 60, "633 nm": 63, "650 nm": 64}, "permittivity_at_633_nm": {"ε1": -7.3, "ε2": 26}, "interband_ε2": {"0.5 eV": 66, "0.75 eV": 67, "1 eV": 55, "1.25 eV": 50, "1.5 eV": 43, "2 eV": 25, "3 eV": 17, "5 eV": 8.9}, "plasmonic_quality_−ε1/ε2_at_633_nm": 0.28, "colour_CIELAB": {"L*": 82, "a*": 1, "b*": 4, "C*": 4}, "sunlight_absorbed_by_an_opaque_piece_percent": 36, "daylight_through_a_10_nm_film_percent": 19, "width_of_hyperbolic_range_eV": 0.0, "absorption_of_a_small_sphere_in_water_um2_per_um3": {"400 to 700 nm": 13, "700 to 1350 nm": 3.3}, "mean_interband_ε2_from_800_to_2500_nm": 56}, "structure": {"cell": {"a": 5.372, "c": 25.909}, "sites": [["La", "3a", 0, 0, 0], ["La", "6c", 0, 0, 0.139], ["Ni", "3b", 0, 0, 0.5], ["Rh", "18h", 0.1661, 0.8339, 0.4178], ["Pt", "6c", 0, 0, 0.3324]], "relaxed_in": "r²SCAN", "starting_structure": "a calculated one from the Open Quantum Materials Database"}, "ground_state": {"method": "r²SCAN", "program": "dft", "energy_above_hull_meV_per_atom": 44, "magnetic_order": "none"}, "notes_on_the_results": {"notes": ["The free electrons' plasma energy is 3.09 eV (3.2 across c and 2.9 along c). The plasmon is given for light polarised across c, where the crystal conducts best. That polarisation's ε₁ first rises through zero at 0.47 eV, but with an ε₂ of 75 that is too damped to count as a plasmon. The lowest zero that is sharp, or has little loss, is the plasmon at 10.30 eV.", "For light polarised across c, the ε₂ of the transitions between bands is already over 1 at 0.3 eV, the lowest energy that is looked at, so no onset is given. A clear window, in which it stays under 1 just above the plasmon, is looked for only where the plasmon lies under 5 eV.", "At 633 nm, by axis, ε is −3.5 + 25i across c and −15 + 28i along c. Depending on the polarisation, it reflects 60% across c and 70% along c, a contrast of 10 points.", "The absorption of a small sphere of it in water has no strong, clear peak between 0.5 and 5 eV, but rises to 59 μm² per μm³ by 5 eV. The sphere's plasmon needs ε₁ near −3.5 and a small ε₂.", "From 0.79 eV to 1.01 eV, ε₁ is negative for one polarisation and positive for another. But to count as hyperbolic it has to be larger in size than ε₂ in both, and no such range is 0.05 eV wide. Within that stretch it comes nearest at 0.88 eV, where ε is −2.9 + 58i across c and 25 + 61i along c."]}, "run_times": {"this_property": ["r²SCAN single point with independent-particle optics (12 atoms, 256 k-points, 241 bands, k·p interpolation between the k-points): 5.8 min on 4 vCPUs (Intel Xeon)."]}}